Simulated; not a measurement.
{"formula": "CdIn2CrCl6", "space_group": "I4/m", "property": "effective masses", "method": {"name": "r²SCAN+U+rVV10 without spin–orbit coupling or phonons, as the bare bands' conductivity masses, averaged over each edge's carriers at 300 K", "program": "The DFT code and BoltzTraP2 26.3.1", "known_error": "We have no test on magnets, whose masses depend strongly on the functional and the U."}, "notes": ["A carrier's mass is the harmonic mean over directions.", "The distance to the next band is the least at one k-point, among the states within 0.1 eV of the edge.", "A density-of-states mass is that of one band with both spins which would hold as many carriers.", "Spin–orbit coupling on its heavy atoms can change the masses markedly.", "The moments are held in their order, which a real crystal may have lost at 300 K. Another order, even of nearly the same energy, can halve or double a heavy mass.", "These masses can depend strongly on the U, and with the same U two codes differed by a quarter in one of our tests. Real carriers in such a crystal may hop as small polarons, which are left out.", "Coordinates of k are in the reciprocal axes of the conventional cell.", "The remaining notes are on the crystal's structure and ground state.", "In our tests on five chlorides and bromides, the gap in r²SCAN with a U was up to 1.5 eV too narrow.", "r²SCAN+U+rVV10 can choose the wrong magnetic order, or give one to a crystal that really has none."], "caution": "Some of these results are doubtful; see the notes after them.", "structure": {"cell": {"a": 6.89, "c": 10.701}, "sites": [["Cd", "2a", 0, 0, 0], ["In", "4d", 0, 0.5, 0.25], ["Cr", "2b", 0, 0, 0.5], ["Cl", "4e", 0, 0, 0.2397], ["Cl", "8h", 0.1999, 0.3266, 0]], "relaxed_in": "r²SCAN+U+rVV10 (U = 1 eV on Cr)", "starting_structure": "a calculated one from the Open Quantum Materials Database"}, "values": {"electron_mass_mₑ": 1.2, "electron_masses_by_direction_mₑ": {"in the ab plane": 1.2, "along c": 1.1}, "electron_density_of_states_mass_mₑ": 1.1, "effective_density_of_conduction_states_at_300_K_per_cm3": 2.9e+19, "conduction_bottom_at": "zone-boundary point k = (0.5, 0.5, 0.5)", "distance_to_the_next_conduction_band_of_its_spin_eV": 1.24, "distance_to_the_conduction_bottom_of_the_other_spin_eV": 1.05, "hole_mass_mₑ": 1.5, "hole_masses_by_direction_mₑ": {"in the ab plane": 2.5, "along c": 0.82}, "hole_density_of_states_mass_mₑ": 1.0, "effective_density_of_valence_states_at_300_K_per_cm3": 2.6e+19, "valence_top_at": "Γ", "distance_to_the_next_valence_band_of_its_spin_eV": 1.01, "distance_to_the_valence_top_of_the_other_spin_eV": 1.06}, "ground_state": {"method": "r²SCAN+U+rVV10", "program": "dft", "energy_above_hull_meV_per_atom": 27, "magnetic_order": "ferromagnetic"}, "notes_on_the_results": {"notes": ["The gap of these bands, 1.11 eV, is well under HSE06's, 2.51, but HSE06 can overstate the gaps of such compounds, so either may be the nearer."]}, "run_times": {"this_property": ["r²SCAN+U+rVV10 single point with band energies, 5 runs (10 atoms, 256 k-points, spin-polarised): from 21 s (bands at 34 k-points) to 51 s (bands at 320 k-points) on 16 vCPUs (Intel Xeon), summing to 2.8 min.", "BoltzTraP2, band interpolation and Boltzmann transport (10 atoms, 2 bands, 412 irreducible k-points): 4 s on 4 vCPUs (Intel Xeon).", "Together these used 46 vCPU-minutes."]}}